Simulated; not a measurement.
{"formula": "Rh", "space_group": "Fm-3m", "property": "sound speeds, the Debye temperature, and rough estimates of the thermal conductivity", "method": {"name": "Christoffel's equation for sound, starting from the crystal as relaxed in PBE+D3", "program": "dft", "run_in": "PBE+D3", "by_quantity": ["Debye temperature, longitudinal speed of sound, transverse speed of sound: PBE+D3, from the elastic constants"], "in_general": "The elastic constants, from strained cells in the ground state's own method, give the speeds and the Debye temperature. Cahill's model gives the conductivity of a glass, and Slack's formula a rough one for the crystal, with no scattering calculated and the anharmonicity guessed from Poisson's ratio. In our test on 51 measured crystals, with r²SCAN's elastic constants, Slack's was typically off by a factor of 2.6, either way. The ground state's own program gives the stresses. Our own scripts fit the elastic constants to them, and apply the published formulas."}, "values": {"longitudinal_sound_speed_of_a_polycrystal_in_km/s": 6.37, "shear_sound_speed_of_a_polycrystal_in_km/s": 3.67, "Debye_mean_of_the_sound_speeds_in_km/s": 4.06, "highest_sound_speed_in_any_direction_in_km/s": 6.67, "lowest_sound_speed_in_any_direction_in_km/s": 3.16, "acoustic_impedance_of_a_polycrystal_in_MRayl": 79.8, "Debye_temperature_from_the_elastic_constants_in_K": 505, "least_lattice_thermal_conductivity_at_300_K_by_Cahill's_model_in_W/(m_K)": 1.13, "lattice_thermal_conductivity_at_300_K_by_Slack's_formula_in_W/(m_K)": null}, "structure": {"cell": {"a": 3.793}, "sites": [["Rh", "4a", 0, 0, 0]], "relaxed_in": "PBE+D3", "starting_structure": "a measured one from the Crystallography Open Database"}, "notes_on_the_results": {"notes": ["Sound, from the elastic constants by the DFT code's PBE+D3: in a polycrystal 6.37 km/s lengthwise and 3.67 in shear, from a bulk modulus of 283 GPa, a shear modulus of 169 GPa and a density of 12.52 g/cm³. Its acoustic impedance is 79.8 MRayl.", "The three waves' speeds in km/s are 6.00, 4.05 and 4.05 along a. Over all directions they range from 3.16 to 6.67.", "Debye temperature: 505 K, from a mean speed of 4.06 km/s, which is over the single crystal's directions and weights the slowest waves most.", "Cahill's model gives 1.13 W/(m K) at 300 K for the conductivity that its lattice would have as a glass, which is roughly the least that it could have.", "In PBE+D3 it is a metal, whose electrons carry and scatter heat, so Slack's estimate is left out."]}, "run_times": {"this_calculation": ["PBE+D3 relaxation in a fixed cell for the elastic constants, 2 runs (1 atom, 30×30×30 k-mesh, 1 step): 7 to 14 s each on 4 vCPUs."]}}